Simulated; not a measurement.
{"material": "amorphous B₀.₈Si₀.₂O₁.₆ on Si₃Ge", "family": "amorphous insulators on silicon, germanium and other cubic channels", "design": {"channel": "Si3Ge", "host": "B", "guest": "Si", "share": 0.2, "nitrogen": 0}, "what": "one cell of amorphous B₀.₈Si₀.₂O₁.₆", "formula": "B40O80Si10", "method": "Quenched from the melt with the learned potential PET-MAD, which also gave the vibrations, and relaxed with its cell in r²SCAN (our DFT code). The gap with vibrations is from one snapshot, so its difference from the gap at rest is noisy. A gap is at Γ. It passes over one filled level for every 20 anions, and up to as many empty ones that are spread over fewer than ten atoms. The optical permittivity is from r²SCAN in VASP.", "check_against_measurements": {"summary": "This method failed its check, against internal photoemission from one group on 12 channels and photoemission from seven groups on silicon. Between channels, a change in the insulator's conduction edge over the channel's valence edge was 0.68 eV off (root mean square), where 0.5 was allowed and predicting no change gives 0.70. A change of insulator was 0.69 eV off for electrons, against 0.64, and 0.87 for holes, against 0.92. Without silica, both were about twice as far off as predicting no change. Against internal photoemission, the conduction edges of insulators other than silica lay 0.5 eV too low on silicon, on average, and 0.5 eV too high on germanium. Barriers for holes were 0.7 eV too high on average, and Al₂O₃'s and HfO₂'s on silicon 0.9 to 2.3 eV too high. Nine of the alloy channels weren't compared, SiGe among them. The channel's gap, which the barrier for electrons subtracts, is unchecked, as are the density, the permittivity and the bonds.", "properties": {}}, "caveats": ["By our own rule, a cell is partly crystallised if its cations' strongest Bragg peak is over half a perfect crystal's. Glassy ones have 0.15 to 0.4 of it, and some lie between.", "The hybrid's gaps of these glasses can miss those of real films by about 2 eV either way. Silica's is 9.9 eV against a measured 8.9 (Afanas'ev and Stesmans, 2000)."], "quench_ps": 13.8, "partly_crystallised": false, "density_g_cm3": 1.65, "optical_permittivity_zz": 1.945, "gap_ev": {"r2scan": 6.699, "hse06": 7.727, "dielectric_dependent_pbe0": 11.14, "dielectric_dependent_pbe0_with_vibrations": 10.615}, "cations": {"B": {"anions_around": 3.0, "median_bond_angstrom": 1.366}, "Si": {"anions_around": 4.0, "median_bond_angstrom": 1.614}}, "largest_force_left_ev_angstrom": 0.044, "structure_from_learned_potential": {"lattice_angstrom": [[12.389, 0.0, 0.0], [0.0, 12.389, 0.0], [0.0, 0.0, 12.389]], "sites_fractional": [["O", 0.2238, 0.3561, 0.819], ["O", 0.1457, 0.5174, 0.7038], ["O", 0.8944, 0.8555, 0.2538], ["O", 0.1575, 0.0012, 0.1043], ["B", 0.6148, 0.4449, 0.493], ["O", 0.1892, 0.1797, 0.4979], ["O", 0.3572, 0.7082, 0.3313], ["O", 0.8879, 0.511, 0.4052], ["O", 0.1557, 0.6947, 0.6343], ["B", 0.2874, 0.3183, 0.8995], ["O", 0.1708, 0.4051, 0.1564], ["Si", 0.9953, 0.5822, 0.3839], ["Si", 0.6074, 0.3595, 0.0743], ["B", 0.4827, 0.5858, 0.5418], ["B", 0.0939, 0.935, 0.867], ["B", 0.7647, 0.3684, 0.7699], ["O", 0.8788, 0.2568, 0.3774], ["O", 0.0332, 0.0348, 0.2431], ["B", 0.9516, 0.0002, 0.7401], ["B", 0.3048, 0.2868, 0.3134], ["O", 0.7234, 0.7994, 0.3223], ["O", 0.4002, 0.6517, 0.5111], ["O", 0.7036, 0.2016, 0.3519], ["O", 0.711, 0.6161, 0.7511], ["B", 0.5986, 0.1929, 0.3804], ["B", 0.449, 0.8949, 0.0338], ["O", 0.8525, 0.7783, 0.6634], ["O", 0.7319, 0.6141, 0.3616], ["O", 0.9624, 0.3236, 0.139], ["O", 0.0337, 0.2922, 0.4856], ["O", 0.5454, 0.5293, 0.4716], ["B", 0.7839, 0.8548, 0.2492], ["O", 0.6049, 0.5939, 0.9096], ["O", 0.0809, 0.3713, 0.9936], ["Si", 0.8906, 0.0345, 0.5332], ["B", 0.492, 0.2884, 0.2473], ["O", 0.736, 0.3874, 0.0676], ["B", 0.1748, 0.3764, 0.0508], ["O", 0.6669, 0.8388, 0.9835], ["O", 0.474, 0.0934, 0.9325], ["B", 0.7988, 0.552, 0.7667], ["B", 0.381, 0.1536, 0.9342], ["O", 0.1898, 0.0249, 0.3842], ["O", 0.8814, 0.5771, 0.8351], ["O", 0.7351, 0.9168, 0.1723], ["O", 0.3713, 0.2482, 0.8794], ["B", 0.5833, 0.8141, 0.9156], ["O", 0.3422, 0.4455, 0.672], ["B", 0.3039, 0.6628, 0.2453], ["O", 0.2764, 0.5563, 0.2539], ["O", 0.7168, 0.4435, 0.451], ["O", 0.3568, 0.6177, 0.8014], ["B", 0.0284, 0.252, 0.1898], ["O", 0.5232, 0.9208, 0.1116], ["B", 0.9723, 0.7981, 0.3077], ["O", 0.9881, 0.0344, 0.4475], ["O", 0.7899, 0.7336, 0.4941], ["B", 0.6584, 0.21, 0.7436], ["O", 0.0424, 0.6218, 0.4999], ["O", 0.588, 0.2437, 0.0191], ["B", 0.1581, 0.6256, 0.7193], ["B", 0.2361, 0.713, 0.0562], ["O", 0.8678, 0.9362, 0.7724], ["O", 0.567, 0.1826, 0.4856], ["O", 0.2942, 0.1172, 0.991], ["O", 0.2374, 0.3668, 0.3517], ["O", 0.1754, 0.667, 0.8222], ["B", 0.9035, 0.6742, 0.8819], ["B", 0.2206, 0.1298, 0.4054], ["O", 0.2886, 0.1802, 0.3342], ["O", 0.7313, 0.3811, 0.877], ["B", 0.7501, 0.7178, 0.3919], ["Si", 0.0681, 0.9844, 0.3579], ["O", 0.2188, 0.6714, 0.4528], ["O", 0.8044, 0.4541, 0.7148], ["O", 0.0378, 0.848, 0.9032], ["Si", 0.5976, 0.1347, 0.9506], ["Si", 0.6499, 0.931, 0.0761], ["O", 0.746, 0.2743, 0.7181], ["B", 0.0555, 0.7588, 0.9661], ["B", 0.5779, 0.2512, 0.5702], ["B", 0.5465, 0.5005, 0.9157], ["O", 0.9648, 0.6883, 0.3126], ["O", 0.6579, 0.1527, 0.8371], ["O", 0.0482, 0.0037, 0.7933], ["O", 0.3869, 0.3205, 0.2474], ["Si", 0.219, 0.4089, 0.7006], ["O", 0.2706, 0.3508, 0.0039], ["O", 0.5809, 0.361, 0.5566], ["O", 0.1964, 0.9553, 0.9002], ["B", 0.1326, 0.2685, 0.5294], ["B", 0.8563, 0.8274, 0.7629], ["O", 0.1353, 0.7539, 0.0421], ["B", 0.6407, 0.6568, 0.8248], ["B", 0.7894, 0.3805, 0.9717], ["O", 0.5034, 0.5778, 0.6504], ["O", 0.5382, 0.4504, 0.0125], ["O", 0.0564, 0.8529, 0.3551], ["Si", 0.249, 0.9968, 0.0119], ["O", 0.9408, 0.0629, 0.6501], ["Si", 0.423, 0.525, 0.7378], ["O", 0.5674, 0.3515, 0.1973], ["O", 0.4913, 0.4601, 0.8283], ["O", 0.8505, 0.7657, 0.853], ["O", 0.9829, 0.6759, 0.9586], ["O", 0.2829, 0.7208, 0.1558], ["O", 0.898, 0.3729, 0.9637], ["O", 0.8323, 0.9172, 0.529], ["O", 0.4794, 0.8442, 0.9389], ["B", 0.9872, 0.2676, 0.389], ["B", 0.9799, 0.3564, 0.0343], ["B", 0.7784, 0.5239, 0.4065], ["O", 0.049, 0.2545, 0.2982], ["B", 0.2755, 0.6518, 0.8672], ["O", 0.6659, 0.0478, 0.0196], ["O", 0.0803, 0.5068, 0.3209], ["O", 0.6064, 0.7609, 0.8209], ["O", 0.5768, 0.2045, 0.671], ["O", 0.2956, 0.6687, 0.9739], ["O", 0.0811, 0.1761, 0.1268], ["O", 0.1702, 0.3282, 0.6135], ["O", 0.8033, 0.1233, 0.4958], ["B", 0.1404, 0.6617, 0.529], ["B", 0.3279, 0.6769, 0.4328], ["O", 0.3429, 0.9164, 0.0501], ["O", 0.5202, 0.1984, 0.3037], ["B", 0.7962, 0.1946, 0.4114], ["B", 0.0927, 0.0708, 0.1582], ["B", 0.8252, 0.8128, 0.5623], ["Si", 0.1915, 0.4608, 0.2716]]}, "structure_after_r2scan": {"lattice_angstrom": [[12.773, 0.019, -0.398], [0.019, 12.64, 0.344], [-0.398, 0.344, 12.447]], "sites_fractional": [["O", 0.2008, 0.3424, 0.8092], ["O", 0.1549, 0.5028, 0.6718], ["O", 0.8886, 0.8598, 0.2721], ["O", 0.1456, 0.0059, 0.0767], ["B", 0.6371, 0.4347, 0.4975], ["O", 0.1897, 0.1736, 0.4843], ["O", 0.3683, 0.6562, 0.3042], ["O", 0.8948, 0.5123, 0.4022], ["O", 0.1881, 0.6752, 0.6014], ["B", 0.2615, 0.3179, 0.9005], ["O", 0.1367, 0.3971, 0.1421], ["Si", 0.9976, 0.578, 0.3695], ["Si", 0.593, 0.3706, 0.0991], ["B", 0.4901, 0.5496, 0.5298], ["B", 0.1276, 0.9093, 0.8479], ["B", 0.7289, 0.4122, 0.7983], ["O", 0.8825, 0.2542, 0.3686], ["O", 0.0321, 0.0169, 0.2164], ["B", 0.9908, 0.9937, 0.7215], ["B", 0.2974, 0.2952, 0.3061], ["O", 0.7274, 0.7993, 0.3388], ["O", 0.4004, 0.6012, 0.4912], ["O", 0.705, 0.2133, 0.3591], ["O", 0.6802, 0.6675, 0.7812], ["B", 0.6118, 0.2035, 0.4052], ["B", 0.4406, 0.9163, 0.0695], ["O", 0.8653, 0.7862, 0.6771], ["O", 0.7406, 0.6173, 0.3831], ["O", 0.9471, 0.2944, 0.1355], ["O", 0.0394, 0.2855, 0.4759], ["O", 0.5628, 0.5116, 0.4664], ["B", 0.7815, 0.8602, 0.2685], ["O", 0.5749, 0.6126, 0.9253], ["O", 0.0448, 0.3521, 0.9839], ["Si", 0.9108, 0.0271, 0.516], ["B", 0.4891, 0.3083, 0.2749], ["O", 0.7195, 0.3881, 0.0915], ["B", 0.1388, 0.3658, 0.0392], ["O", 0.6455, 0.8636, 0.0093], ["O", 0.4649, 0.1154, 0.9468], ["B", 0.7579, 0.5932, 0.7912], ["B", 0.3694, 0.1655, 0.9362], ["O", 0.183, 0.0324, 0.3645], ["O", 0.8469, 0.6022, 0.8567], ["O", 0.7299, 0.9287, 0.1949], ["O", 0.357, 0.2673, 0.8963], ["B", 0.557, 0.8392, 0.9474], ["O", 0.3442, 0.4237, 0.6881], ["B", 0.3098, 0.6376, 0.2109], ["O", 0.2393, 0.5572, 0.2089], ["O", 0.7376, 0.4419, 0.4651], ["O", 0.3703, 0.617, 0.7631], ["B", 0.0254, 0.2347, 0.1876], ["O", 0.5202, 0.9373, 0.1439], ["B", 0.9727, 0.7989, 0.311], ["O", 0.9888, 0.0308, 0.4196], ["O", 0.8089, 0.7317, 0.5096], ["B", 0.6551, 0.2386, 0.7772], ["O", 0.0633, 0.6065, 0.4794], ["O", 0.5642, 0.256, 0.0551], ["B", 0.1771, 0.6063, 0.6876], ["B", 0.2691, 0.6927, 0.0196], ["O", 0.9048, 0.947, 0.7639], ["O", 0.6073, 0.1697, 0.5115], ["O", 0.2807, 0.1139, 0.964], ["O", 0.2275, 0.3724, 0.332], ["O", 0.1931, 0.641, 0.7914], ["B", 0.9023, 0.688, 0.8878], ["B", 0.2137, 0.1335, 0.3895], ["O", 0.2783, 0.1896, 0.323], ["O", 0.7007, 0.4229, 0.9036], ["B", 0.7604, 0.7178, 0.41], ["Si", 0.0677, 0.9814, 0.3396], ["O", 0.2303, 0.6459, 0.4193], ["O", 0.7483, 0.501, 0.7374], ["O", 0.0767, 0.8149, 0.8583], ["Si", 0.5815, 0.1591, 0.9804], ["Si", 0.6386, 0.949, 0.1024], ["O", 0.7276, 0.3162, 0.7558], ["B", 0.083, 0.7328, 0.936], ["B", 0.6051, 0.2424, 0.5871], ["B", 0.5355, 0.5126, 0.93], ["O", 0.9667, 0.6913, 0.307], ["O", 0.6461, 0.1962, 0.8784], ["O", 0.0883, 0.9855, 0.7736], ["O", 0.3848, 0.3305, 0.2569], ["Si", 0.2206, 0.3931, 0.6905], ["O", 0.2329, 0.3475, 0.9983], ["O", 0.6069, 0.3484, 0.558], ["O", 0.2173, 0.9262, 0.9085], ["B", 0.139, 0.2594, 0.5181], ["B", 0.8791, 0.8424, 0.7688], ["O", 0.165, 0.7159, 0.0105], ["B", 0.6074, 0.6886, 0.8525], ["B", 0.763, 0.3947, 0.9944], ["O", 0.5076, 0.5361, 0.6393], ["O", 0.5293, 0.4632, 0.0296], ["O", 0.0608, 0.8511, 0.3505], ["Si", 0.248, 0.9975, 0.009], ["O", 0.9798, 0.0511, 0.6256], ["Si", 0.4281, 0.5098, 0.7322], ["O", 0.561, 0.3674, 0.2219], ["O", 0.4929, 0.4647, 0.8406], ["O", 0.8674, 0.79, 0.8653], ["O", 0.9974, 0.6688, 0.9428], ["O", 0.3243, 0.6955, 0.1178], ["O", 0.8651, 0.377, 0.9772], ["O", 0.8568, 0.9117, 0.5241], ["O", 0.4594, 0.869, 0.9752], ["B", 0.9887, 0.2582, 0.3817], ["B", 0.9526, 0.3407, 0.034], ["B", 0.7907, 0.5246, 0.4179], ["O", 0.0465, 0.2341, 0.2964], ["B", 0.2953, 0.6433, 0.831], ["O", 0.6493, 0.0672, 0.0479], ["O", 0.0644, 0.5031, 0.298], ["O", 0.568, 0.7882, 0.8553], ["O", 0.5963, 0.2044, 0.6917], ["O", 0.3242, 0.6653, 0.9342], ["O", 0.087, 0.1734, 0.1274], ["O", 0.1845, 0.314, 0.5998], ["O", 0.8209, 0.1148, 0.4848], ["B", 0.1623, 0.6422, 0.4995], ["B", 0.3356, 0.6343, 0.4053], ["O", 0.3406, 0.9442, 0.0871], ["O", 0.5187, 0.2314, 0.3518], ["B", 0.8039, 0.1942, 0.4063], ["B", 0.0905, 0.0657, 0.1403], ["B", 0.8439, 0.8131, 0.5701], ["Si", 0.1688, 0.46, 0.2475]]}, "run_times": ["r²SCAN and HSE06 on the channel's crystal in our DFT code (8 atoms): 120 s on 16 vCPUs (Intel Xeon).", "melt, quench and vibrations of the glass with PET-MAD, 6 runs (130 atoms): 3,027 to 3,882 s each on 4 vCPUs (AMD EPYC).", "r²SCAN relaxation of the glass in our DFT code, 6 runs (130 atoms): 197 to 810 s each on 16 vCPUs (AMD EPYC, Intel Xeon).", "levels of the glass in our DFT code, once with HSE06 and twice with dielectric-dependent PBE0, 6 runs (130 atoms): 247 to 446 s each on 16 vCPUs (AMD EPYC).", "melt and quench of the insulator on the channel with PET-MAD, 10 runs (247 atoms): 653 to 1,836 s each on 16 vCPUs (AMD EPYC, Intel Xeon).", "r²SCAN relaxation of the stack in our DFT code, 10 runs (247 atoms): 145 to 438 s each on 16 vCPUs (AMD EPYC, Intel Xeon)."]}